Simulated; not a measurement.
{"formula": "MgF2", "space_group": "P4_2/mnm", "property": "a dopant's or impurity's charge states, levels and formation energy", "of": {"defect": "Pb on Mg's site"}, "series": ["Guests on Mg's site in MgF2 (P4_2/mnm)", "Pb on Mg's site in different crystals"], "results": {"r²SCAN": {"method": {"name": "r²SCAN supercell at one k-point, searched from several starting structures in PBEsol, corrected for its size, and set against HSE06's band edges, with the energies of the states that are stable or nearly so from a larger supercell of 192 atoms", "program": "VASP 6.6.1 for the supercells and the alignment of the band edges, and our DFT code for the host's permittivities, gap in HSE06 and competing phases, with our own scripts for the search, the relaxations and the size correction", "known_error": "As it's run here, against 16 measured levels of s and p elements on a site (12 in Si or Ge), this method was 0.09 eV off on average, or 7% of the gap (34% at worst), where guessing mid-gap is 31% off. That passed our mark. It gave no value for 2 more. The tests of the method as it's run here weren't blind: the calculation, and our rules for which values count, were refined after results on those cases had been seen, though nothing was fitted to them. Formation energies were checked only for 8 interstitial 3d metals in Si, and were 0.43 eV (16%) from measured ones on average, and mostly too low.", "formation_energies": "They are VASP's, all lowered by 0.02 eV, which is our DFT code's difference from it on single points at a charge of 0, each with its own elements. That is because VASP's PAW files here are lighter. At a charge of +2 the shifted energy still lies about 0.24 eV above our DFT code's."}, "values": {"host_band_gap_in_HSE06_eV": 9.47, "stable_charges": [2, 1, 0, -1], "transition_levels": [{"charges": "+2/+1", "above_valence_band_eV": 2.12, "below_conduction_band_eV": 7.35}, {"charges": "+1/0", "above_valence_band_eV": 2.91, "below_conduction_band_eV": 6.56}, {"charges": "0/-1", "above_valence_band_eV": 9.12, "below_conduction_band_eV": 0.35}], "formation_energy_with_fermi_level_at_valence_band_top_eV": {"+2": -3.23, "+1": -1.11, "0": 1.8, "-1": 10.92, "-2": 20.45}, "formation_energy_with_fermi_level_in_mid_gap_eV": 1.8, "growth_for_these_energies": {"favours_the_defect": "most", "chemical_potentials_from_elements_at_0_K_eV": {"Pb": 0.0, "Mg": -3.82}, "in_equilibrium_with": ["solid Pb₂MgF₆ (structure by analogy)"]}, "unpaired_electrons": {"+2": 0, "+1": 1, "0": 0, "-1": 1}, "capture_of_a_carrier": {"charge_before": 1, "captures": "electron", "zero_phonon_line_eV": 6.56, "relaxation_energy_eV": 1.75, "mean_phonon_energy_meV": 65, "huang_rhys_factor": 26.7, "classical_barrier_to_nonradiative_capture_eV": 3.31, "emission_peak_if_radiative_eV": 4.81, "emission_width_at_300_K_eV": 0.86}}, "bader_charges": {"method": "Bader's partition of r²SCAN's density in our DFT code, on VASP's structures and spins, in units of e. They are usually much smaller than formal charges.", "by_the_cell's_charge": {"+2": {"guest": 2.56, "atom_that_it_replaces": 1.8, "nearest_neighbours": [{"element": "F", "count": 6, "mean_charge": -0.74, "in_the_perfect_crystal": -0.9}]}, "+1": {"guest": 2.05, "atom_that_it_replaces": 1.8, "nearest_neighbours": [{"element": "F", "count": 6, "mean_charge": -0.8, "in_the_perfect_crystal": -0.9}]}, "0": {"guest": 1.62, "atom_that_it_replaces": 1.8, "nearest_neighbours": [{"element": "F", "count": 6, "mean_charge": -0.86, "in_the_perfect_crystal": -0.9}]}, "−1": {"guest": 0.98, "atom_that_it_replaces": 1.8, "nearest_neighbours": [{"element": "F", "count": 6, "mean_charge": -0.89, "in_the_perfect_crystal": -0.9}]}}}, "second_code": {"method": "Our DFT code repeated the stable states in r²SCAN as single points on VASP's structures and spins, with its own PAW files and its own energies of the elements. It then searched each for a lower electronic state, with the spin free and the atoms held. The structures, the band edges, any change in a larger supercell and any hydrogen-like estimate are taken from the first calculation, so those aren't checked.", "levels_above_valence_band": {"(+2/+1)": {"VASP_eV": 2.12, "dft_eV": 2.28, "difference_as_percent_of_the_gap": 1.7}, "(+1/0)": {"VASP_eV": 2.91, "dft_eV": 3.0, "difference_as_percent_of_the_gap": 0.9}, "(0/−1)": {"VASP_eV": 9.12, "dft_eV": 9.14, "difference_as_percent_of_the_gap": 0.2}}, "formation_energy_from_the_elements_in_mid_gap": {"VASP_eV": 5.65, "dft_eV": 5.62, "difference_as_percent": -0.4}, "search_by_charge": {"+2": "It found no state more than 0.05 eV lower.", "+1": "It found no state more than 0.05 eV lower.", "0": "It found no state more than 0.05 eV lower.", "−1": "It found no state more than 0.05 eV lower."}}, "g0w0": {"method": "Our DFT code ran G₀W₀ from r²SCAN, without spin–orbit coupling, on the host's own cell, with a k-mesh of 5×3×3, and on the defect's closed shells, with the supercell's 78 sites and one k-point. A closed shell's quasiparticle gives the level with the atoms held, and our own code corrects that for the cell's size, taking its charge as a point. VASP's energy of the relaxation that follows is added where an electron leaves, and subtracted where one arrives. A level that takes several electrons at once is the mean of its steps. These levels weren't converged in the cell's size or checked against measurements, and a d or f level can depend strongly on the functional from which G₀W₀ starts.", "host's_gap_eV": 12.54, "levels": {"(+2/+1)": {"r²SCAN's_level_as_percent_of_HSE06's_gap": 22, "G₀W₀'s_level_above_its_valence_band_eV": 3.62, "as_percent_of_its_gap": 29, "steps": [{"from_charge": 2, "to_charge": 1, "G₀W₀'s_level_with_the_atoms_held_eV": 5.65, "r²SCAN's_relaxation_energy_eV": 1.93, "change_in_a_larger_supercell_eV": -0.1}]}, "(+1/0)": {"r²SCAN's_level_as_percent_of_HSE06's_gap": 31, "G₀W₀'s_level_above_its_valence_band_eV": 4.17, "as_percent_of_its_gap": 33, "steps": [{"from_charge": 0, "to_charge": 1, "G₀W₀'s_level_with_the_atoms_held_eV": 2.73, "r²SCAN's_relaxation_energy_eV": 1.5, "change_in_a_larger_supercell_eV": -0.07}]}, "(0/−1)": {"r²SCAN's_level_as_percent_of_HSE06's_gap": 96, "G₀W₀'s_level_above_its_valence_band_eV": 11.37, "as_percent_of_its_gap": 91, "steps": [{"from_charge": 0, "to_charge": -1, "G₀W₀'s_level_with_the_atoms_held_eV": 12.73, "r²SCAN's_relaxation_energy_eV": 1.29, "change_in_a_larger_supercell_eV": -0.07}]}}}}, "HSE06": {"method": {"name": "HSE06 supercell at one k-point, with the atoms relaxed from where r²SCAN left them after a search in PBEsol, and also from where the other hybrid did, and corrected for its size, with r²SCAN's changes of energy in a larger supercell of 192 atoms", "program": "Our DFT code, after the semilocal runs in VASP 6.6.1, with our own scripts for the search, the relaxations and the size correction", "known_error": "As it's run here, against 18 measured levels of s and p elements on a site (13 in Si or Ge), this method was 0.08 eV off on average, or 9% of the gap (36% at worst), and mostly too high, where guessing mid-gap is 32% off. That passed our mark. The tests of the method as it's run here weren't blind: the calculation, and our rules for which values count, were refined after results on those cases had been seen, though nothing was fitted to them."}, "values": {"host_band_gap_eV": 9.47, "stable_charges": [2, 1, 0, -1, -2], "transition_levels": [{"charges": "+2/+1", "above_valence_band_eV": 2.34, "below_conduction_band_eV": 7.13}, {"charges": "+1/0", "above_valence_band_eV": 2.9, "below_conduction_band_eV": 6.56}, {"charges": "0/-1", "above_valence_band_eV": 9.18, "below_conduction_band_eV": 0.29}, {"charges": "-1/-2", "above_valence_band_eV": 9.46, "below_conduction_band_eV": 0.0}], "capture_of_a_carrier": {"charge_before": 1, "captures": "electron", "zero_phonon_line_eV": 6.56, "relaxation_energy_eV": 1.82, "mean_phonon_energy_meV": 66, "huang_rhys_factor": 27.5, "classical_barrier_to_nonradiative_capture_eV": 3.09, "emission_peak_if_radiative_eV": 4.74, "emission_width_at_300_K_eV": 0.88}}}, "DD-RSH-CAM": {"method": {"name": "DD-RSH-CAM supercell at one k-point, with the atoms relaxed from where r²SCAN left them after a search in PBEsol, and also from where the other hybrid did, and corrected for its size, with r²SCAN's changes of energy in a larger supercell of 192 atoms", "program": "Our DFT code, after the semilocal runs in VASP 6.6.1, with our own scripts for the search, the relaxations and the size correction", "known_error": "As it's run here, against 16 measured levels of s and p elements on a site (13 in Si or Ge), this method was 0.10 eV off on average, or 10% of the gap (42% at worst), and mostly too high, where guessing mid-gap is 31% off. That passed our mark. It gave no value for 2 more. The tests of the method as it's run here weren't blind: the calculation, and our rules for which values count, were refined after results on those cases had been seen, though nothing was fitted to them."}, "values": {"host_band_gap_eV": 14.21, "stable_charges": [2, 1, 0, -1, -2], "transition_levels": [{"charges": "+2/+1", "above_valence_band_eV": 5.85, "below_conduction_band_eV": 8.37}, {"charges": "+1/0", "above_valence_band_eV": 6.02, "below_conduction_band_eV": 8.19}, {"charges": "0/-1", "above_valence_band_eV": 12.33, "below_conduction_band_eV": 1.88}, {"charges": "-1/-2", "above_valence_band_eV": 13.11, "below_conduction_band_eV": 1.11}], "capture_of_a_carrier": {"charge_before": 1, "captures": "electron", "zero_phonon_line_eV": 8.19, "relaxation_energy_eV": 2.17, "mean_phonon_energy_meV": 67, "huang_rhys_factor": 32.5, "classical_barrier_to_nonradiative_capture_eV": 4.17, "emission_peak_if_radiative_eV": 6.02, "emission_width_at_300_K_eV": 0.97}}}}, "agreement": "The functionals r²SCAN, HSE06 and DD-RSH-CAM agree that this defect can turn positive (a donor level) or negative (an acceptor level), but not on its charges: in r²SCAN it is stable at a charge of +2, +1, 0 and −1; in HSE06 and DD-RSH-CAM at +2, +1, 0, −1 and −2. A level counts here however deep it is, and needn't dope the crystal. Of the levels that can be compared, (+2/+1) differs most: r²SCAN, HSE06 and DD-RSH-CAM put it 22%, 25% and 41% of the way up their gaps, and differ by 19% of the gap. These results aren't independent: the hybrids start from r²SCAN's structures and spins, or from each other's, and try no other charge, and r²SCAN takes HSE06's band edges.", "formation_energy_from_the_elements_in_mid_gap": {"about": "The guest comes from its element at 0 K, and any atom that it replaces returns to its own, so no compound limits their chemical potentials. The Fermi level is in the middle of HSE06's gap, and each method has its own lowest charge there. The elements have r²SCAN's structures and magnetic orders in each method, but for weak moments and moves worth under 0.05 eV, and any change that r²SCAN found in a larger supercell is added in each. Unless it's noted otherwise, the r²SCAN and rev-vdW-DF2 values are VASP's, shifted by our DFT code's difference from it on single points in r²SCAN. The HSE06 value comes from the same code and supercells as its levels, with no dispersion forces. The rev-vdW-DF2 value comes from single points in VASP on r²SCAN's structures and spins, at each charge within 0.5 eV of the lowest in r²SCAN. HSE06's and rev-vdW-DF2's formation energies haven't been checked against measurements.", "r²SCAN": {"program": "VASP, shifted towards our DFT code", "charge": 0, "energy_eV": 5.62}, "HSE06": {"program": "our DFT code", "charge": 0, "energy_eV": 5.79, "by_charge_with_fermi_level_at_valence_band_top_eV": {"+2": 0.55, "+1": 2.88, "0": 5.79, "−1": 14.97, "−2": 24.43}}, "rev-vdW-DF2": {"program": "VASP, shifted towards our DFT code", "charge": 0, "energy_eV": 5.71}, "agreement": {"on_the_sign": "they agree", "spread_eV": 0.17, "spread_as_percent_of_the_mean_size": 3}}, "explaining_quantities": {"about": "These are for the first supercell, and the charges that came out stable, except those whose energy is only an estimate. Each functional relaxes from the last one's structure, and stops once it's predicted to gain under 8 meV more (16 in r²SCAN, after its first step), so distances may be a few hundredths of an Å off its own minimum, or still the last one's. One k-point can split bonds that should be equal, by as much as 6% for a soft centre in a narrow gap, and so a splitting of that size doesn't show a real distortion. A guest's move off its site may be false too. Orbitals are Kohn–Sham ones at the supercell's one k-point, which misses the band edges, and count from that functional's own valence-band top with no correction for the cell's charge, so they aren't transition levels. The nearest atoms needn't all be bonded.", "host_band_edges_on_r²SCAN's_structure_with_the_mean_potentials_aligned": {"r²SCAN": {"valence_band_top_eV": 0.0, "conduction_band_bottom_eV": 8.05}, "HSE06": {"valence_band_top_eV": -1.13, "conduction_band_bottom_eV": 8.34}}, "host_static_permittivity_in_r²SCAN_principal_values": [4.6, 5.4, 5.4], "r²SCAN": {"moments_and_shares": "within VASP's atomic spheres", "nearest_atoms_of_the_replaced_atom_Å": {"F": [1.98, 1.98, 1.99, 1.99, 1.99, 1.99]}, "by_charge": {"+2": {"nearest_atoms_Å": {"F": [2.05, 2.07, 2.08, 2.08, 2.08, 2.08]}, "guest_off_its_site_Å": 0.01, "largest_move_of_a_host_atom_Å": 0.18, "the_cell's_moment_μB": 0, "highest_filled_orbital": {"eV": -0.21, "percent_on_the_guest": 0}, "lowest_empty_orbital": {"eV": 2.56, "percent_on_the_guest": 44}}, "+1": {"no_atom_moved_in_this_functional": true, "nearest_atoms_Å": {"F": [2.18, 2.18, 2.21, 2.22, 2.22, 2.22]}, "guest_off_its_site_Å": 0.03, "largest_move_of_a_host_atom_Å": 0.25, "the_cell's_moment_μB": 1, "moment_on_the_guest_μB": 0.37, "highest_filled_orbital": {"eV": 1.81, "percent_on_the_guest": 41}, "lowest_empty_orbital": {"eV": 2.52, "percent_on_the_guest": 42}}, "0": {"nearest_atoms_Å": {"F": [2.29, 2.3, 2.35, 2.35, 2.39, 2.39]}, "guest_off_its_site_Å": 0.23, "largest_move_of_a_host_atom_Å": 0.51, "the_cell's_moment_μB": 0, "highest_filled_orbital": {"eV": 1.95, "percent_on_the_guest": 38}, "lowest_empty_orbital": {"eV": 8.31, "percent_on_the_guest": 61}}, "-1": {"nearest_atoms_Å": {"F": [2.32, 2.35, 2.46, 2.5, 2.51, 2.55]}, "guest_off_its_site_Å": 0.09, "largest_move_of_a_host_atom_Å": 0.62, "the_cell's_moment_μB": 1, "moment_on_the_guest_μB": 0.3, "highest_filled_orbital": {"eV": 7.23, "percent_on_the_guest": 65}, "lowest_empty_orbital": {"eV": 8.49, "percent_on_the_guest": 44}}}}, "HSE06": {"moments_and_shares": "Hirshfeld's and Voronoi's, in our DFT code", "nearest_atoms_of_the_replaced_atom_Å": {"F": [1.98, 1.98, 1.99, 1.99, 1.99, 1.99]}, "by_charge": {"+2": {"nearest_atoms_Å": {"F": [2.04, 2.04, 2.06, 2.06, 2.06, 2.06]}, "guest_off_its_site_Å": 0.0, "largest_move_of_a_host_atom_Å": 0.18, "the_cell's_moment_μB": 0, "highest_filled_orbital": {"eV": -0.21, "percent_on_the_guest": 0}, "lowest_empty_orbital": {"eV": 4.46, "percent_on_the_guest": 37}}, "+1": {"nearest_atoms_Å": {"F": [2.17, 2.17, 2.2, 2.2, 2.2, 2.21]}, "guest_off_its_site_Å": 0.02, "largest_move_of_a_host_atom_Å": 0.24, "the_cell's_moment_μB": 1, "moment_on_the_guest_μB": 0.39, "highest_filled_orbital": {"eV": 2.49, "percent_on_the_guest": 37}, "lowest_empty_orbital": {"eV": 4.13, "percent_on_the_guest": 38}}, "0": {"nearest_atoms_Å": {"F": [2.28, 2.28, 2.32, 2.33, 2.37, 2.37]}, "guest_off_its_site_Å": 0.21, "largest_move_of_a_host_atom_Å": 0.47, "the_cell's_moment_μB": 0, "highest_filled_orbital": {"eV": 2.68, "percent_on_the_guest": 37}, "lowest_empty_orbital": {"eV": 9.89, "percent_on_the_guest": 33}}, "-1": {"nearest_atoms_Å": {"F": [2.32, 2.35, 2.45, 2.48, 2.49, 2.54]}, "guest_off_its_site_Å": 0.09, "largest_move_of_a_host_atom_Å": 0.61, "the_cell's_moment_μB": 1, "moment_on_the_guest_μB": 0.54, "highest_filled_orbital": {"eV": 8.16, "percent_on_the_guest": 44}, "lowest_empty_orbital": {"eV": 9.93, "percent_on_the_guest": 24}}, "-2": {"nearest_atoms_Å": {"F": [2.44, 2.47, 2.47, 2.48, 2.69, 2.89], "Mg": [3.04]}, "guest_off_its_site_Å": 0.65, "largest_move_of_a_host_atom_Å": 2.33, "the_cell's_moment_μB": 0, "highest_filled_orbital": {"eV": 7.2, "percent_on_the_guest": 38}, "lowest_empty_orbital": {"eV": 9.69, "percent_on_the_guest": 32}}}}, "DD-RSH-CAM": {"moments_and_shares": "Hirshfeld's and Voronoi's, in our DFT code", "nearest_atoms_of_the_replaced_atom_Å": {"F": [1.99, 1.99, 1.99, 1.99, 1.99, 1.99]}, "by_charge": {"+2": {"nearest_atoms_Å": {"F": [2.01, 2.01, 2.02, 2.02, 2.02, 2.02]}, "guest_off_its_site_Å": 0.0, "largest_move_of_a_host_atom_Å": 0.18, "the_cell's_moment_μB": 0, "highest_filled_orbital": {"eV": -0.21, "percent_on_the_guest": 0}, "lowest_empty_orbital": {"eV": 9.86, "percent_on_the_guest": 39}}, "+1": {"nearest_atoms_Å": {"F": [2.16, 2.16, 2.18, 2.18, 2.18, 2.19]}, "guest_off_its_site_Å": 0.02, "largest_move_of_a_host_atom_Å": 0.22, "the_cell's_moment_μB": 1, "moment_on_the_guest_μB": 0.45, "highest_filled_orbital": {"eV": 4.08, "percent_on_the_guest": 43}, "lowest_empty_orbital": {"eV": 9.05, "percent_on_the_guest": 44}}, "0": {"nearest_atoms_Å": {"F": [2.31, 2.31, 2.34, 2.36, 2.37, 2.38]}, "guest_off_its_site_Å": 0.13, "largest_move_of_a_host_atom_Å": 0.46, "the_cell's_moment_μB": 0, "highest_filled_orbital": {"eV": 3.84, "percent_on_the_guest": 45}, "lowest_empty_orbital": {"eV": 14.24, "percent_on_the_guest": 39}}, "-1": {"nearest_atoms_Å": {"F": [2.33, 2.33, 2.51, 2.53, 2.55, 2.56]}, "guest_off_its_site_Å": 0.01, "largest_move_of_a_host_atom_Å": 0.61, "the_cell's_moment_μB": 1, "moment_on_the_guest_μB": 0.58, "highest_filled_orbital": {"eV": 10.0, "percent_on_the_guest": 48}, "lowest_empty_orbital": {"eV": 14.62, "percent_on_the_guest": 32}}, "-2": {"nearest_atoms_Å": {"F": [2.45, 2.49, 2.5, 2.51, 2.71, 2.99]}, "guest_off_its_site_Å": 0.66, "largest_move_of_a_host_atom_Å": 2.36, "the_cell's_moment_μB": 0, "highest_filled_orbital": {"eV": 9.23, "percent_on_the_guest": 42}, "lowest_empty_orbital": {"eV": 14.3, "percent_on_the_guest": 34}}}}}, "structure": {"host": {"relaxed_in": "r²SCAN", "relaxed_by": "our DFT code", "cell": {"a": 4.619, "c": 3.045}, "sites": [["Mg", "2a", 0, 0, 0], ["F", "4f", 0.303, 0.303, 0]], "starting_structure": "a measured one from the Crystallography Open Database"}, "defect_in_r²SCAN": {"supercell_vectors_Å": [[9.239, 0.0, -3.045], [0.0, 4.619, -9.134], [4.619, 9.239, 0.0]], "the_16_nearest_atoms_from_the_guest_by_charge_Å": {"+2": [["F", -1.46, -1.45, 0.01], ["F", 1.47, 1.45, 0.0], ["F", 0.94, -0.92, -1.61], ["F", -0.92, 0.92, -1.62], ["F", 0.93, -0.92, 1.62], ["F", -0.93, 0.92, 1.62], ["Mg", 0.01, 0.0, -3.22], ["Mg", 0.01, 0.0, 3.23], ["F", -1.35, 3.12, 0.01], ["F", 1.36, -3.12, 0.0], ["F", -3.15, 1.36, 0.02], ["F", 3.17, -1.35, -0.01], ["F", -1.39, -1.39, -3.0], ["F", 1.4, 1.39, 3.01], ["F", 1.42, 1.38, -3.01], ["F", -1.4, -1.38, 3.02]], "+1": [["F", -1.53, -1.55, 0.0], ["F", 1.58, 1.51, 0.0], ["F", -0.97, 0.94, 1.75], ["F", -0.96, 0.94, -1.76], ["F", 0.98, -0.98, 1.73], ["F", 0.99, -0.98, -1.73], ["Mg", 0.01, -0.02, 3.2], ["Mg", 0.02, -0.02, -3.2], ["F", -1.34, 3.09, 0.0], ["F", -3.14, 1.33, 0.01], ["F", 1.38, -3.14, 0.0], ["F", 3.18, -1.37, -0.01], ["F", 1.42, 1.39, 3.03], ["F", 1.44, 1.38, -3.02], ["F", -1.39, -1.43, -3.03], ["F", -1.41, -1.42, 3.03]], "0": [["F", -1.86, -1.34, 0.01], ["F", 1.4, 1.82, 0.0], ["F", 0.91, -0.86, 1.99], ["F", 0.92, -0.86, -1.98], ["F", -1.13, 1.14, 1.78], ["F", -1.12, 1.14, -1.79], ["F", 1.22, -2.93, 0.0], ["Mg", -0.17, 0.19, 3.19], ["Mg", -0.15, 0.19, -3.19], ["F", 2.99, -1.17, 0.01], ["Mg", 2.25, -2.18, 1.58], ["Mg", 2.25, -2.19, -1.58], ["F", -1.57, -1.24, -3.04], ["F", -1.53, 3.31, 0.01], ["F", -1.6, -1.23, 3.04], ["F", 1.28, 1.59, -3.04]], "-1": [["F", 1.35, 1.89, -0.02], ["F", -1.53, -1.78, 0.0], ["F", 0.84, -1.1, -2.03], ["F", 0.77, -1.18, 2.06], ["F", -1.01, 1.13, 2.0], ["F", -0.99, 1.16, -2.04], ["Mg", -0.1, 0.02, 3.22], ["Mg", -0.08, 0.03, -3.23], ["F", 1.32, -3.16, -0.02], ["F", 3.21, -1.44, -0.02], ["F", -1.48, 3.21, 0.0], ["Mg", 2.24, -2.28, 1.54], ["Mg", 2.26, -2.3, -1.57], ["F", -3.33, 1.46, 0.0], ["F", 1.38, 1.4, 3.06], ["F", 1.41, 1.4, -3.07]]}}}, "notes": {"on all the methods": ["Charges from +2 to −2 were calculated, in a supercell of 78 atoms whose images lie 9.7 Å apart. There, at one mean-value k-point, away from Γ, VASP relaxed 62 defect structures with PBEsol, and then, with r²SCAN, the best at each charge that the defect held. A relaxation stops, often at its first step in the second functional, once it is predicted to gain under 4 meV more in the first or 8 meV in the second (16 after its first step), and that gain is counted. One that runs out of steps may have up to 50 meV left. The size correction (after Kumagai and Oba) uses a static permittivity of 4.6 to 5.4 by axis. Of the structures in PBEsol, 36 began from random distortions, at charges of +2, +1, 0, −1 and −2. Where PBEsol left other forms near the best there, the lowest few were relaxed in r²SCAN too. Last, four in PBEsol began from the best structure of a nearby charge. That stage, with its finds carried to nearby charges, lowered the first supercell's own state by 0.34 eV at −2. Since the first supercell's size can decide between close structures, one more of them, at a charge of 0, was relaxed in r²SCAN in a larger one too. No clearly lower state came of that.", "Only the nearest neighbours are listed, so longer bonds may be left out.", "Every value leaves out spin–orbit coupling, which in r²SCAN hardly changes the host's gap.", "The host was relaxed with its symmetry kept. On a coarser k-mesh that both codes took, VASP's gap with the supercell's PAW files differs from our DFT code's in HSE06 by −0.035 eV (−0.4%), and in DD-RSH-CAM by −0.087 eV (−0.6%). The conduction-band bottom is set by our DFT code's gap, so depths below it from VASP's cells would change by as much against VASP's own.", "DD-RSH-CAM's share of exact exchange comes from the electronic permittivity in r²SCAN, and wasn't made self-consistent. Fitted to the screening in the random-phase approximation on r²SCAN's bands, its inverse range is 1.53 Å⁻¹.", "The search can still miss a lower structure. In 91 settled defects of a random sample, twelve further random starting structures at each charge that they held lowered the least energy at some Fermi level by over 0.1 eV in 11, in r²SCAN's first supercell. The median of those falls was 0.4 eV (17% of the gap), and the largest 1.9 eV. Counting unstable charges too, 27 of 424 states fell by over 0.1 eV. This record's values include no such further random structures.", "At a charge of −2, the stage with random starts replaced the search's earlier state, for a gain of under 0.5 eV. That earlier state didn't go on to any larger supercell or hybrid, where it could be the lower. ", "To scale any error here, 0.1 eV is 1.1% of this crystal's gap in HSE06. The tests and other runs of ours that the methods' notes cite mostly used earlier builds of the programs."], "on r²SCAN": ["Aligned by the mean electrostatic potential, HSE06's valence-band top lies 1.13 eV below r²SCAN's, and its conduction-band bottom 0.29 eV above r²SCAN's, whose gap is 8.05 eV with the supercell's settings. Unless it is said below, a deep level stays put while those edges move, so its depth changes by that edge's shift.", "With r²SCAN, VASP also relaxed the states that are stable or nearly so in a larger supercell, of 192 atoms whose images lie 13.1 Å apart, and corrected them likewise. That changed their energies by +0.15 eV at +2, +0.05 eV at +1, −0.01 eV at 0, −0.09 eV at −1 and −0.04 eV at −2. The results include those changes, while the structures and the relaxation that follows a capture are the first cell's. Any other charge takes the change of the nearest one that was repeated. Counting from the valence-band top, the first cell alone gave (+2/+1) at 2.22 eV; (+1/0) at 2.98 eV; (0/−1) at 9.20 eV.", "At a charge of +2, it has 6 F at 2.05 to 2.08 Å, where Mg had 6 F at 1.99 Å. At a charge of +1, with one unpaired electron and 39% of the atoms' spin on one Pb, it has 6 F at 2.18 to 2.22 Å, where Mg had 6 F at 1.99 Å. At a charge of 0, it has 6 F at 2.29 to 2.39 Å, where Mg had 6 F at 1.99 Å. At a charge of −1, with one unpaired electron and 65% of the atoms' spin on one Pb, it has 6 F at 2.32 to 2.55 Å, where Mg had 6 F at 1.99 Å.", "At a charge of −2 it or the atoms near it can rearrange, but the best such structure that was found misses being stable by 0.07 eV where it comes nearest: it has 6 F at 2.44 to 2.93 Å, where Mg had 6 F at 1.99 Å, and lies 0.7 Å off the site, and one F atom has moved 2.3 Å off its site.", "At a charge of +1 the defect can capture an electron from the conduction-band bottom, which frees 6.56 eV. The atoms then move, by 3.5 amu^½ Å in mass-weighted distance, and give 1.75 eV to phonons, so the emission peaks at 4.81 eV. Of that relaxation, 0.65 eV is the correction for the cell's size, mostly for the ions' polarisation beyond it. The motion and its forces are only those within the cell. By the forces that set off that motion, the phonons' mean energy is 65 meV, and so the Huang–Rhys factor is 27. That makes the band 0.80 eV wide at half its height in the cold, and 0.86 eV at 300 K. The two states' parabolas cross 3.3 eV up, which is the classical barrier to capture without light. Any error in HSE06's gap passes into these energies. Stiff modes rule the phonons' mean energy, so the Huang–Rhys factor is a lower bound. In our tests of an earlier version of this method in GaN, emission peaks were 0.15 to 0.9 eV too low, or 4 to 26% of its gap.", "Spin–orbit coupling is left out, and could move a level in the 6p shell of Pb by half an eV or more, though hardly one in its 6s shell.", "F₂ is taken as no richer than at 1000 K and 1 bar, and all else is at 0 K. With the Fermi level less than 1.62 eV above the valence-band top its energy is below zero, so it would form until it had pushed the Fermi level back.", "The size correction reaches 2.1 eV in the first supercell, so the energy at a charge of +2 is less sure. HSE06 often makes so wide a gap too narrow, by a few tenths of an eV or, in the widest, by over 2 eV, so levels may lie further from one edge or both than is given, and one just inside the true gap may be missed. The edges' error also passes into the formation energies of charged states, and of those with a shallow or localised carrier.", "The chemical potentials rest on energies at 0 K in r²SCAN, by our DFT code, of the elements, the host and any competing phases, each relaxed within its symmetry and searched for lower magnetic states in small cells. Those phases were picked from lists of known and predicted crystals by earlier calculations and learned potentials' estimates, so one may have been missed. Unmeasured cells that seem to be only the host with a little of the guest weren't counted.", "The formation energy depends only on the difference between the two chemical potentials, and other pairs may give the same.", "The potentials depend on a compound of which our lists have no measured structure. If it isn't really so stable, the defect would usually cost less."], "on HSE06": ["Our DFT code then relaxed the perfect cell and six of the defect's structures in HSE06, on the same lattice. The perfect cell's atoms hardly moved. The valence-band top and the gap of 9.47 eV are HSE06's by our DFT code for the crystal's own cell, whose atoms were relaxed likewise, but on a k-mesh and with its symmetry kept. That hardly changed the gap.", "At each structure's end our DFT code searched for a lower electronic state, with the net spin free. The atoms were held in that search, so it can miss a state that is lower only once they have moved. For the states that count it found none more than 0.03 eV lower.", "At a charge of −1 the defect was also relaxed from the structure and spin that it has in DD-RSH-CAM, which gave no clearly lower state that it holds tightly.", "With r²SCAN, VASP also relaxed the states that are stable or nearly so in a larger supercell, of 192 atoms whose images lie 13.1 Å apart, and corrected them likewise. That changed their energies by +0.15 eV at +2, +0.05 eV at +1, −0.01 eV at 0, −0.09 eV at −1 and −0.04 eV at −2. HSE06 wasn't run in that cell, and its energies at those charges are given the same changes. Any other charge takes the change of the nearest one that was repeated.", "As the Fermi level rises through the gap, the defect's charge goes from +2 to +1, then 0, then −1, then −2. (+2/+1) lies 2.34 eV above the valence-band top and 7.13 eV below the conduction-band bottom. (+1/0) lies 2.90 eV above the valence-band top and 6.56 eV below the conduction-band bottom. (0/−1) lies 9.18 eV above the valence-band top and 0.29 eV below the conduction-band bottom. (−1/−2) lies 9.46 eV above the valence-band top and 0.00 eV below the conduction-band bottom.", "Counting from the valence-band top, the study from r²SCAN's energies, in the same gap, has (+2/+1) at 2.12 eV; (+1/0) at 2.91 eV; (0/−1) at 9.12 eV.", "At a charge of +2, it has 6 F at 2.05 Å, where Mg had 6 F at 1.99 Å. At a charge of +1, with one unpaired electron and 39% of the atoms' spin on one Pb, it has 6 F at 2.17 to 2.21 Å, where Mg had 6 F at 1.99 Å. At a charge of 0, it has 6 F at 2.28 to 2.37 Å, where Mg had 6 F at 1.99 Å. At a charge of −1, with one unpaired electron and 54% of the atoms' spin on one Pb, it has 6 F at 2.32 to 2.54 Å, where Mg had 6 F at 1.99 Å. At a charge of −2, it has 6 F at 2.44 to 2.89 Å, where Mg had 6 F at 1.99 Å, and lies 0.7 Å off the site, and one F atom has moved 2.3 Å off its site.", "The defect's own relaxation in HSE06 gained 0.03 eV at +2, 0.01 eV at +1, 0.00 eV at 0, 0.00 eV at −1 and 0.01 eV at −2.", "At a charge of +1 the defect can capture an electron from the conduction-band bottom, which frees 6.56 eV. The atoms then move, by 3.3 amu^½ Å in mass-weighted distance, and give 1.82 eV to phonons, so the emission peaks at 4.74 eV. Of that relaxation, 0.65 eV is the correction for the cell's size, mostly for the ions' polarisation beyond it. The motion and its forces are only those within the cell. By the forces that set off that motion, the phonons' mean energy is 66 meV, and so the Huang–Rhys factor is 28. That makes the band 0.82 eV wide at half its height in the cold, and 0.88 eV at 300 K. The two states' parabolas cross 3.1 eV up, which is the classical barrier to capture without light. Any error in HSE06's gap passes into these energies. Stiff modes rule the phonons' mean energy, so the Huang–Rhys factor is a lower bound. This hybrid's light, as it's calculated here, wasn't checked against measurement.", "Spin–orbit coupling is left out, and could move a level in the 6p shell of Pb by half an eV or more, though hardly one in its 6s shell. That near the conduction-band bottom, and at so high a charge, (−1/−2) may not lie in the gap at all, given the error of the correction for the cell's size.", "HSE06 often makes so wide a gap too narrow, by a few tenths of an eV or, in the widest, by over 2 eV, so levels may lie further from one edge or both than is given, and one just inside the true gap may be missed."], "on DD-RSH-CAM": ["Our DFT code then relaxed the perfect cell and six of the defect's structures in DD-RSH-CAM, on the same lattice. The perfect cell's atoms moved by up to 0.01 Å, which gained 0.03 eV, and the defect's structures were given the same moves beforehand. The valence-band top and the gap of 14.21 eV are DD-RSH-CAM's by our DFT code for the crystal's own cell, whose atoms were relaxed likewise, but on a k-mesh and with its symmetry kept. That widened the gap by 0.01 eV. DD-RSH-CAM's share of exact exchange falls from 100% at short range to 51% at long range, which is the inverse of the crystal's electronic permittivity, and is half way between at 0.3 Å.", "At each structure's end our DFT code searched for a lower electronic state, with the net spin free. The atoms were held in that search, so it can miss a state that is lower only once they have moved. For the states that count it found none more than 0.03 eV lower.", "At a charge of −1 the defect was also relaxed from the structure and spin that it has in HSE06, which gave no clearly lower state that it holds tightly.", "With r²SCAN, VASP also relaxed the states that are stable or nearly so in a larger supercell, of 192 atoms whose images lie 13.1 Å apart, and corrected them likewise. That changed their energies by +0.15 eV at +2, +0.05 eV at +1, −0.01 eV at 0, −0.09 eV at −1 and −0.04 eV at −2. DD-RSH-CAM wasn't run in that cell, and its energies at those charges are given the same changes. Any other charge takes the change of the nearest one that was repeated.", "As the Fermi level rises through the gap, the defect's charge goes from +2 to +1, then 0, then −1, then −2. (+2/+1) lies 5.85 eV above the valence-band top and 8.37 eV below the conduction-band bottom. (+1/0) lies 6.02 eV above the valence-band top and 8.19 eV below the conduction-band bottom. (0/−1) lies 12.33 eV above the valence-band top and 1.88 eV below the conduction-band bottom. (−1/−2) lies 13.11 eV above the valence-band top and 1.11 eV below the conduction-band bottom.", "Counting from the valence-band top, the study from r²SCAN's energies, in HSE06's gap of 9.5 eV, has (+2/+1) at 2.12 eV; (+1/0) at 2.91 eV; (0/−1) at 9.12 eV. That puts (+2/+1) 7.35 eV, (+1/0) 6.56 eV and (0/−1) 0.35 eV below HSE06's conduction-band bottom.", "At a charge of +2, it has 6 F at 2.02 Å, where Mg had 6 F at 1.99 Å. At a charge of +1, with one unpaired electron and 45% of the atoms' spin on one Pb, it has 6 F at 2.16 to 2.19 Å, where Mg had 6 F at 1.99 Å. At a charge of 0, it has 6 F at 2.31 to 2.38 Å, where Mg had 6 F at 1.99 Å. At a charge of −1, with one unpaired electron and 59% of the atoms' spin on one Pb, it has 6 F at 2.33 to 2.56 Å, where Mg had 6 F at 1.99 Å. At a charge of −2, it has 5 F at 2.45 to 2.71 Å, where Mg had 6 F at 1.99 Å (of which 1 F is now 2.99 Å away), and lies 0.7 Å off the site, and one F atom has moved 2.4 Å off its site.", "The defect's own relaxation in DD-RSH-CAM gained 0.21 eV at +2, 0.06 eV at +1, 0.03 eV at 0, 0.08 eV at −1 and 0.11 eV at −2.", "At a charge of +1 the defect can capture an electron from the conduction-band bottom, which frees 8.19 eV. The atoms then move, by 2.5 amu^½ Å in mass-weighted distance, and give 2.17 eV to phonons, so the emission peaks at 6.02 eV. Of that relaxation, 0.67 eV is the correction for the cell's size, mostly for the ions' polarisation beyond it. The motion and its forces are only those within the cell. By the forces that set off that motion, the phonons' mean energy is 67 meV, and so the Huang–Rhys factor is 33. That makes the band 0.90 eV wide at half its height in the cold, and 0.97 eV at 300 K. The two states' parabolas cross 4.2 eV up, which is the classical barrier to capture without light. Any error in DD-RSH-CAM's gap passes into these energies. Stiff modes rule the phonons' mean energy, so the Huang–Rhys factor is a lower bound. This hybrid's light, as it's calculated here, wasn't checked against measurement.", "Spin–orbit coupling is left out, and could move a level in the 6p shell of Pb by half an eV or more, though hardly one in its 6s shell.", "The charge +1 is stable by only 0.08 eV, which is within this method's error, so it may not be stable at all. In our tests on seven alkali halides, DD-RSH-CAM's gap was within 0.45 eV of the measured one in five, and 0.8 and 1.3 eV too wide in the two fluorides. So this gap may be too wide, and levels may lie nearer one edge or both than is given."]}, "run_times": ["HSE06 single point, with a search for lower states, in our DFT code, 2 runs (78 atoms): 199 to 225 s each on 8 vCPUs (AMD EPYC, Intel Xeon).", "HSE06 relaxation, with a search for lower states, in our DFT code, 8 runs (78 atoms): 119 to 1,045 s each on 8 vCPUs (AMD EPYC, Intel Xeon).", "HSE06 band edges of the host in our DFT code (6 atoms): 5 s on 16 vCPUs (AMD EPYC).", "HSE06 relaxation of the host's own cell in our DFT code (6 atoms): 10 s on 8 vCPUs (AMD EPYC).", "HSE06 band edges of the host in our DFT code (6 atoms): 11 s on 8 vCPUs (AMD EPYC).", "DD-RSH-CAM single point, with a search for lower states, in our DFT code, 2 runs (78 atoms): 222 to 546 s each on 8 vCPUs (AMD EPYC, Intel Xeon).", "DD-RSH-CAM relaxation, with a search for lower states, in our DFT code, 8 runs (78 atoms): 270 to 3,240 s each on 8 vCPUs (AMD EPYC, Intel Xeon).", "DD-RSH-CAM band edges of the host in our DFT code (6 atoms): 10 s on 16 vCPUs (AMD EPYC).", "DD-RSH-CAM relaxation of the host's own cell in our DFT code (6 atoms): 80 s on 8 vCPUs (Intel Xeon).", "DD-RSH-CAM band edges of the host in our DFT code (6 atoms): 14 s on 8 vCPUs (AMD EPYC).", "HSE06 single point of a reference in our DFT code, 2 runs (1 to 2 atoms): 18 to 24 s each on 8 vCPUs (AMD EPYC).", "r²SCAN single point, with a search for lower states, in our DFT code, 5 runs (78 atoms): 30 to 122 s each on 8 vCPUs (AMD EPYC, Intel Xeon).", "r²SCAN single point of a reference in our DFT code, 2 runs (1 to 2 atoms): 4 to 5 s each on 8 vCPUs (AMD EPYC).", "G₀W₀ of the host in our DFT code (6 atoms): 6 s on 16 vCPUs (AMD EPYC).", "G₀W₀ of a doped supercell in our DFT code, 2 runs (78 atoms): 180 to 638 s each on 16 vCPUs (Intel Xeon)."]}